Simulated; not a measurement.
{"formula": "CoMnPa2O8", "space_group": "I-4", "property": "magnetic ground state among collinear orders", "method": {"name": "r²SCAN+U (U = 2.3 eV on Co and 1.7 eV on Mn)", "program": "dft", "known_error": "On oxides and halides with a U in our tests, it told rightly whether a magnet has a net moment or is an antiferromagnet in 158 of 184, missed measured ordered moments by 0.3 μB on average, and gave an order to 10 of 11 that really have none."}, "notes": ["The moments are spins alone, and a site's is that within a sphere whose radius is about 0.4 of its atom's shortest bond.", "A label such as Pa2 counts that element's sites, in the structure's order.", "The values with spin–orbit coupling rest on a further run, with no atom moved and the spins started along c. All the others leave it out.", "Few compounds of Pa have been made, so a missing competing phase is likelier than usual.", "In our tests on oxides, the gap in r²SCAN with a U missed measured ones by 0.5 eV on average, and was about as often too wide as too narrow.", "With spin–orbit coupling a gap in r²SCAN+U is usually too narrow, so it needn't be nearer the real one than the gap without."], "caution": "Some of these results are doubtful; see the notes after them.", "values": {"magnetic_order": "ferrimagnetic", "kind_of_order_is_decided_in_this_method": true, "net_moment_μB_per_formula_unit": 0.0, "site_moments_μB": {"Co": 2.91, "Mn": -3.26, "Pa2": -0.04, "O2": 0.15}, "with_spin_orbit": {"sizes_of_spin_moments_μB": {"Co": 2.9, "Mn": 3.26}}, "without_it_on_the_same_k_points": {"sizes_of_spin_moments_μB": {"Co": 2.91, "Mn": 3.26}}, "list_of_orders": [{"order": "the ground state's order (spins opposed in all of the Co–Mn pairs at 3.76 Å, none of the Co–Co pairs at 5.18 Å and none of the Mn–Mn pairs at 5.18 Å)", "energy_meV_per_magnetic_atom": -12.3}, {"order": "spins opposed in 3/4 of the Co–Mn pairs at 3.76 Å, half of the Co–Co pairs at 5.18 Å and half of the Mn–Mn pairs at 5.18 Å", "energy_meV_per_magnetic_atom": -8.6}, {"order": "spins opposed in half of the Co–Mn pairs at 3.76 Å, all of the Co–Co pairs at 5.18 Å and all of the Mn–Mn pairs at 5.18 Å", "energy_meV_per_magnetic_atom": -8.2}, {"order": "parallel spins", "energy_meV_per_magnetic_atom": 0}]}, "structure": {"cell": {"a": 5.179, "c": 10.896}, "sites": [["Co", "2a", 0, 0, 0], ["Mn", "2c", 0, 0.5, 0.25], ["Pa", "2b", 0, 0, 0.5], ["Pa", "2d", 0, 0.5, 0.75], ["O", "8g", 0.1737, 0.2193, 0.3257], ["O", "8g", 0.1762, 0.7273, 0.9226]], "relaxed_in": "r²SCAN+U (U = 2.3 eV on Co and 1.7 eV on Mn)", "starting_structure": "a calculated one from the Alexandria database"}, "ground_state": {"method": "r²SCAN+U", "program": "dft", "energy_above_hull_meV_per_atom": 113}, "notes_on_the_results": {"notes": ["By their coarse meshes of k-points, the list's energies can be several meV off.", "Spins are opposed in all of the Co–Mn pairs at 3.76 Å and in none of the Co–Co pairs at 5.18 Å.", "This is the lowest state found from seven collinear starts. The list's distances and energies, per Co or Mn atom, are from rougher runs with fewer k-points, on the structure relaxed from parallel spins. With the two compared states relaxed and with the full k-points, this state lies 13.1 meV per Co or Mn atom below parallel spins. The list leaves out further states, from −7.1 up.", "The electrons with a U may settle in several states, and this is the lowest that a search found in this cell."]}}